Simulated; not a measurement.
{"formula": "K2MgCl4", "space_group": "I4/mmm", "property": "spin–orbit splittings at the band edges", "method": {"name": "r²SCAN with spin–orbit coupling", "program": "our DFT code", "known_error": "In our tests on 11 semiconductors with no atom heavier than tellurium, r²SCAN's split-off energies were typically 5% under the measured ones (in Carrier and Wei, arXiv:cond-mat/0403409), while its gaps are usually too narrow, and its spin splittings have had only one test against measurement (Sakano et al., arXiv:1205.3005)."}, "notes": ["The bands, and so the gap, were made self-consistent with spin–orbit coupling, with no atom moved.", "The crystal has an inversion, which with time reversal keeps every level twofold, so no band's spins are split.", "Coordinates of k are in the reciprocal axes of the conventional cell.", "The remaining notes are on the crystal's structure and ground state.", "The gap of a halide in r²SCAN+rVV10 is typically 25 to 35% too narrow, by our tests."], "caution": "The crystal's structure or ground state is in some doubt; see the notes after the results.", "structure": {"cell": {"a": 4.896, "c": 15.502}, "sites": [["K", "4e", 0, 0, 0.3583], ["Mg", "2a", 0, 0, 0], ["Cl", "4c", 0, 0.5, 0], ["Cl", "4e", 0, 0, 0.1612]], "relaxed_in": "r²SCAN+rVV10", "starting_structure": "a calculated one from the Materials Project"}, "values": {"r²SCAN_gap_without_the_coupling_eV": 5.8, "r²SCAN_gap_with_the_coupling_eV": 5.79, "valence_top_at": "zone-boundary point k = (0.5, 0.5, 0)", "conduction_bottom_at": "Γ", "valence_spin_splitting_meV": 0, "valence_spin_splitting_coefficient_α_eV_Å": 0, "conduction_spin_splitting_meV": 0, "conduction_spin_splitting_coefficient_α_eV_Å": 0}, "ground_state": {"method": "r²SCAN+rVV10", "program": "our DFT code", "energy_above_hull_meV_per_atom": 14, "magnetic_order": "none"}, "notes_on_the_results": {"notes": ["Without the coupling, neither edge is a threefold level that lies clear of the other bands, so no split-off energy is given.", "The remaining notes are on the crystal's structure and ground state.", "Only estimates put some other structures of this formula higher, so one may still be lower. They rest partly on a stored DFT result in ABINIT's r²SCAN, shifted by a fit to the scale of our DFT code's r²SCAN+rVV10, and partly on a structure that a learned potential relaxed, and DFT didn't."]}, "run_times": {"this_property": ["Our DFT code, r²SCAN single point, 2 runs (7 atoms): 5 s (75 k-points) and 8 s (243 k-points) on 4 vCPUs (AMD EPYC).", "Our DFT code, r²SCAN single point with band energies, 2 runs (7 atoms, 75 k-points): 6 s (bands at 7 k-points) and 8 s (bands at 39 k-points) on 4 vCPUs (AMD EPYC).", "Our DFT code, r²SCAN+SOC single point with band energies (7 atoms, 75 k-points, with a search for the band edges over many further k-points): 7 s on 16 vCPUs (AMD EPYC).", "Together these used 3.7 vCPU-minutes."]}}